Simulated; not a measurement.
{"fragment": "O2", "formula": "O2", "covered_by": "O*, 8 in the cell, or 7.5 a nm²", "face": "Rh(211)", "about": "Part of a network of reactions for the thermal atomic layer deposition of Rh on itself. The slab was cut from the crystal at rev-vdW-DF2's lattice (a = 3.811 Å), and is 8.4 Å thick, with its lowest 50% of atoms held. It has (111) terraces three atoms wide, between (100) steps. In rev-vdW-DF2's tests of this slab with Cl, CO and an adatom, a finer k-mesh than the energies' moved an energy of adsorption by up to 0.02 eV (1.3%), a wider cell (where the site was the same) by 0.006 eV (0.4%), and more held layers by 0.03 eV (1.7%), where the percentages are of those energies' mean size. The clean slab has no moment in rev-vdW-DF2, but r²SCAN+rVV10 has a magnetic state that is 2 meV an atom lower, which isn't used.", "method": "Plane-wave PAW DFT in our DFT code. rev-vdW-DF2 made the structures and vibrations, from starts that learned potentials proposed, and r²SCAN+rVV10, optB88-vdW and RPBE are single points on those structures. optB88-vdW is close kin to rev-vdW-DF2, so their agreement shows little. RPBE has no dispersion, so it binds large fragments too weakly, to the slab and to each other. A star marks what is adsorbed. Energies are electronic, with no zero-point energy unless they say so. PET-MAD ran with D3 dispersion. The slab is Rh72, with its lowest 36 atoms held, in a cell of 1.07 nm² by 22.5 Å, with a dipole correction. Its k-mesh is 2×2 shifted for structures and 3×3 for energies, which are extrapolated from a Gaussian smearing of 0.2 eV. Each energy had a search for lower electronic states. rev-vdW-DF2's also tested for a magnet, and the other methods have spin only where it found one. In a bond or a structure the slab's atoms are marked (s) and the layer's (l), and z is from the slab's highest atom under the layer alone. Atoms count as bonded within 1.22 times the sum of their covalent radii plus 0.1 Å, and hollows of different stacking aren't told apart. Wavenumbers are with the slab held still, so by the reduced mass the stretch of a bond to one of its atoms is too low, by up to about half where that atom is much the lighter. The layer is held still too, so the stretch of a heavy atom's bond to one of its light atoms can be several times too low. The layer's copies are spectators, and whatever the equation names is added to them. Every structure has that same count, which stay whole on the slab but are arranged anew, and its energy is taken against the layer alone, as its own search arranged it, which needn't be the lowest way. What is added can squeeze the spectators into the rest of a small cell, which can cost more than on a wide face at this coverage. Only a metal atom that is added, bare or in a complex, may bond to spectators, and not if one of its ligands is their like. Any other bond to one counts as another species, and so as another step. Whether such a layer would form, or last at a process's temperature, isn't tested here.", "the_layer_alone_in_rev-vdW-DF2": {"copies_by_their_bonds": {"O to 3 Rh": 8}}, "known_errors": ["Against 9 binding energies of H, O and small molecules on Ru, Rh and Ir, derived from measurements, the mean absolute error was 0.33 eV (29% of the mean size) in rev-vdW-DF2, 0.49 (43%) in r²SCAN+rVV10, 0.33 (29%) in optB88-vdW and 0.29 (25%) in RPBE. In rev-vdW-DF2, all of them were too strong. RPBE's error is mostly that of NH₃ and two alkanes, which it binds too weakly or not at all. In rev-vdW-DF2, 7 differences between them of over 0.2 eV (0.61 on average) were 25% off, and 100% had the right sign. So rev-vdW-DF2 missed our pass mark (0.2 eV and 25%, with differences under 50% off and 85% right in sign). Trends between faces are barely tested. No measured case had a halogen, a precursor or a large ligand, or was on Mo or a compound.", "That check is of clean faces. Among spectators only two values were checked, water's binding among O on Ru and CO's barrier to burning among O on Rh (with 0.44 of a layer, against the measured 0.5), and the mean absolute error was 0.18 eV (20% of the mean size) in rev-vdW-DF2, 0.33 (37%) in r²SCAN+rVV10, 0.18 (21%) in optB88-vdW and 0.27 (30%) in RPBE. These are too few for a pass.", "A lower arrangement may exist. A fragment that is no step's reactant has seldom had such a start.", "Of 161 random states and tops on covered faces, a search twice as long from another seed found one lower by over 0.1 eV for 29 (18%), by 1.12 eV at most, and only a higher one for 25. It found one for 1 of the 2 that had none.", "In 14 random cases with no spin in the narrower cells, VASP's r²SCAN+rVV10 gave the saddles' heights over their two ends within 0.008 eV of this program's on average (1.0% of their mean size), and 0.04 eV at worst."], "search": "The learned potential PET-MAD relaxed 56 starts, and then 32 changes to the lowest. The starts brought the free molecule down onto the layer or into a hole in it, or took its poses from the clean face, so a lower form may lie behind a barrier. Another learned potential relaxed the lowest again. DFT relaxed 5 of the proposed structures.", "reaction": "O2(g) → O2*", "its_energy_eV": {"covered": {"rev-vdW-DF2": -1.27, "r²SCAN+rVV10": -1.16, "optB88-vdW": -1.25, "RPBE": -0.64, "range": "0.63 eV, 58% of their mean size (0.11 eV without RPBE)", "signs": "agree"}, "clean": {"rev-vdW-DF2": -2.22, "r²SCAN+rVV10": -2.15, "optB88-vdW": -2.24, "RPBE": -1.64}}, "rise_from_the_clean_face_eV": {"rev-vdW-DF2": 0.95, "r²SCAN+rVV10": 0.99, "optB88-vdW": 0.99, "RPBE": 1.0, "range": "0.05 eV, 5% of their mean size (0.04 eV without RPBE)", "signs": "agree"}, "in_rev-vdW-DF2": {"bonded": "O to 1 Rh (×2)", "bonded_on_the_clean_face": "O to 1 Rh (×2)", "bonds_to_the_slab_Å": {"O1–Rh(s)": [2.01], "O2–Rh(s)": [1.94]}, "own_bonds_Å": {"O1–O2": 1.33}, "bader_charge_e": -0.49, "bader_charges_e": {"O1": -0.24, "O2": -0.25}, "work_function_eV": {"the_layer_alone": 5.71, "with_it": 6.04}, "wavenumbers_cm-1": "93 227 244 415 523 980", "to_the_nearest_spectators_Å": ["O1–O(l) 2.68", "O2–O(l) 2.88", "O1–O(l) 3.06"], "structure_Å": "O1 0.00 0.00 1.73; O2 -1.11 0.74 1.68; Rh(s) 0.10 -1.10 0.05; Rh(s) -1.94 0.53 -0.06; O(l) 2.03 -0.61 0.08; O(l) -3.82 0.52 0.77; O(l) -1.11 -2.60 0.55"}, "doubts": ["Some of these results are doubtful; see the notes after them."], "notes_on_the_results": {"doubts": ["In rev-vdW-DF2 1 of 5 starts of O2* didn't stay as they were. The lowest of those became 2 O*, 0.27 eV below the given state, which may be short-lived.", "In rev-vdW-DF2 1 of 4 starts of O2* on the clean face didn't stay as they were. The lowest of those became 2 O*, 1.84 eV below the given state, which may be short-lived.", "On PET-MAD 7 of 40 starts of O2* on the clean face broke up, so it may split as it lands. Its state is only the lowest that stayed whole."]}, "run_times": ["a search for a fragment's layers with the learned potential PET-MAD (97 atoms): 5,657 s on 16 vCPUs (AMD EPYC).", "anneals by molecular dynamics, and relaxations with a learned potential, and not DFT (80 atoms): 47 s on one shared H100.", "relaxations with a learned potential, and not DFT, 2 runs (80 to 82 atoms): 1 s each on one shared H100.", "rev-vdW-DF2 relaxation of a slab in our DFT code, 10 runs (80 to 82 atoms): 60 to 214 s each on 16 vCPUs (AMD EPYC).", "rev-vdW-DF2 single point on a slab in our DFT code, with a search for lower electronic states, 4 runs (80 to 82 atoms): 35 to 693 s each on 16 vCPUs (AMD EPYC, Intel Xeon).", "a search for a fragment's poses with the learned potential PET-MAD (74 atoms): 314 s on 16 vCPUs (Intel Xeon).", "a search for a fragment's poses among spectators with the learned potential PET-MAD (82 atoms): 262 s on 16 vCPUs (AMD EPYC).", "r²SCAN+rVV10 single point on a slab in our DFT code, with a search for lower electronic states, 2 runs (80 to 82 atoms): 164 to 292 s each on 16 vCPUs (AMD EPYC, Intel Xeon).", "optB88-vdW single point on a slab in our DFT code, with a search for lower electronic states, 2 runs (80 to 82 atoms): 43 to 45 s each on 16 vCPUs (AMD EPYC).", "RPBE single point on a slab in our DFT code, with a search for lower electronic states, 2 runs (80 to 82 atoms): 55 to 87 s each on 16 vCPUs (AMD EPYC).", "rev-vdW-DF2 force constants of an adsorbate by finite differences in our DFT code (82 atoms): 316 s on 16 vCPUs (Intel Xeon)."]}